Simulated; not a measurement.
{"formula": "GaAl5", "space_group": "Cmmm", "property": "optical response and colour of a metal", "method": {"name": "r²SCAN", "program": "dft", "known_error": "In our tests on 21 metals, its reflectance near 633 nm missed the measured one by 4 percentage points in the median, but by 19 to 28 in copper, TiN and AuAl₂, and in an earlier test by 38 in VN."}, "notes": ["The spectrum is that of independent particles, without local fields or spin–orbit coupling. The free electrons' damping isn't calculated, but taken as 0.1 eV. The transitions between bands are smeared by 0.1 eV, and their lifetimes, which would smooth peaks and dips, are left out.", "A reflectance is a flat surface's at normal incidence, and the colour is that of its mirror reflection in daylight. They and ε are means over polarisations. The film is free-standing and has that mean ε, and the sunlight is AM1.5G. The sphere is far smaller than the wavelength, and a value for a range is a mean over photon energy.", "The lowest plasmon is taken as the first energy at which ε₁ rises through zero with an ε₂ under 2, or under 5 if that zero is sharp. The strongest peak of energy loss can lie far higher. Over 8 eV ε₁ often grazes zero, so the plasmon can be many eV wide, and another zero could have counted. Its energy hasn't been tested against measurement."], "structure": {"cell": {"a": 3.982, "b": 11.972, "c": 4.037}, "sites": [["Ga", "2a", 0, 0, 0], ["Al", "2c", 0.5, 0, 0.5], ["Al", "4i", 0, 0.3322, 0], ["Al", "4j", 0, 0.168, 0.5]], "relaxed_in": "r²SCAN", "starting_structure": "a calculated one from the Alexandria database"}, "values": {"unscreened_plasma_energy_of_free_electrons_eV": 11.47, "least_unscreened_plasma_energy_over_polarisations_eV": 10.99, "polarisation_of_plasmon_and_onset": "none, as they are those of the mean ε", "lowest_plasmon_eV": 15.41, "interband_onset_eV": null, "reflectance_percent": {"450 nm": 91, "550 nm": 90, "633 nm": 88, "650 nm": 87}, "permittivity_at_633_nm": {"ε1": -62, "ε2": 37}, "interband_ε2": {"0.5 eV": 191, "0.75 eV": 80, "1 eV": 36, "1.25 eV": 22, "1.5 eV": 25, "2 eV": 32, "3 eV": 6.9, "5 eV": 1.3}, "plasmonic_quality_−ε1/ε2_at_633_nm": 1.7, "colour_CIELAB": {"L*": 96, "a*": -1, "b*": -1, "C*": 1}, "sunlight_absorbed_by_an_opaque_piece_percent": 10, "daylight_through_a_10_nm_film_percent": 6, "width_of_hyperbolic_range_eV": 0.0, "absorption_of_a_small_sphere_in_water_um2_per_um3": {"400 to 700 nm": 2.4, "700 to 1350 nm": 1.0}, "mean_interband_ε2_from_800_to_2500_nm": 60}, "ground_state": {"method": "r²SCAN", "program": "dft", "energy_above_hull_meV_per_atom": 32, "magnetic_order": "none"}, "notes_on_the_results": {"notes": ["The free electrons' plasma energy is 11.47 eV (11.6 along a, 11.0 along b and 11.8 along c). With the transitions between bands, the lowest plasmon lies at 15.41 eV, where the mean ε₁ rises through zero and ε₂, with the free electrons' part, is 0.04.", "Up to 8 eV, the mean ε₂ of the transitions between bands has a local peak of 58 at 1.8 eV. It is already over 1 at 0.3 eV, the lowest energy that is looked at, so no onset is given. A clear window, in which it stays under 1 just above the plasmon, is looked for only where the plasmon lies under 5 eV.", "Between 0.5 and 5 eV, a small sphere of it in water absorbs with its most prominent peak at 1.64 eV, where its cross-section for each volume is 2.7 μm² per μm³ and ε is −23 + 40i for the polarisation that absorbs most. By 5 eV that cross-section has risen further, to 19. The sphere's plasmon needs ε₁ near −3.5 and a small ε₂."]}, "run_times": {"this_property": ["r²SCAN single point with independent-particle optics (6 atoms, 648 k-points, 324-point k-mesh for the optics, 47 bands, k·p interpolation between the k-points): 1.7 min on 4 vCPUs (AMD EPYC)."]}}